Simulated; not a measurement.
{"formula": "YAgF4", "space_group": "I4_1/amd", "property": "band gap", "method": {"name": "HSE06, without phonons or spin–orbit coupling, but for the values that name the coupling", "program": "dft"}, "caution": "The crystal's structure or ground state is in some doubt; see the notes after the results.", "structure": {"origin_choice": 2, "cell": {"a": 5.619, "c": 10.729}, "sites": [["Ag", "4a", 0, 0.75, 0.125], ["Y", "4b", 0, 0.25, 0.375], ["F", "16f", 0.2822, 0, 0]], "relaxed_in": "r²SCAN", "starting_structure": "a calculated one from the Open Quantum Materials Database"}, "values": {"band_gap_eV": 4.67, "gap_type": "direct", "valence_top_at": "Γ", "conduction_bottom_at": "Γ", "least_direct_gap_eV": 4.67, "band_gap_with_spin_orbit_eV": 4.58}, "ground_state": {"method": "r²SCAN", "program": "dft", "energy_above_hull_meV_per_atom": 50, "band_gap_eV": 3.1, "magnetic_order": "none"}, "notes_on_the_results": {"notes": ["The gap with spin–orbit coupling is HSE06's, less the 0.09 eV that the coupling takes from the gap in r²SCAN on this structure.", "The remaining notes are on the crystal's structure and ground state.", "The crystal lies 50 meV per atom above another structure of this formula, one built by analogy with a form of KGdF₄, in space group Pnma."], "on_the_method": {"known_error": "In our tests on ten ionic halides to which it gave 4 to 6 eV, HSE06 was 1.1 to 2.6 eV narrower than the measured band gap."}}, "run_times": {"this_property": ["HSE06 single point with band energies (12 atoms, 32 k-points, bands at 2 k-points): 8 s on 16 vCPUs (AMD EPYC).", "r²SCAN+SOC single point with band energies (12 atoms, 75 k-points, with a search for the band edges over many further k-points): 7 s on 16 vCPUs (AMD EPYC).", "Together these used 4.0 vCPU-minutes.", "Of these, the runs added for a study of the band edges with spin–orbit coupling (methods run: r²SCAN+SOC) used 1.9 vCPU-minutes.", "A calculation may also rest on runs that weren't added for it."]}}